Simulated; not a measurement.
{"formula": "Zn3TeS2", "space_group": "Cc", "property": "Seebeck coefficient against doping and temperature", "of": {"carriers": "holes"}, "method": {"name": "Boltzmann equation at a constant relaxation time, on r²SCAN's bands with spin–orbit coupling", "program": "The DFT code and BoltzTraP2 26.3.1", "known_error": "In our only tests with gaps over 1 eV in r²SCAN, on three oxides and TiCoSb, whose gaps reach 2.2 eV, it fell short of all 14 measured coefficients, typically by a third."}, "notes": ["BoltzTraP2 interpolated the bands from 226 k-points that symmetry leaves distinct, and misses further points near the edges by about 1 meV.", "Each mass is that of one parabolic band with as many holes and the same conductivity or Seebeck coefficient.", "The values without an axis are for grains of all orientations side by side. In so low a symmetry the axes are the conductivity's principal ones, which are found anew at each doping and temperature.", "While one sign of carrier conducts, the coefficient depends on how the relaxation time changes with energy, and not on its length. The second set of values has scattering in proportion to the density of states, which in doped crystals missed measurements by more, nearly always falling short, and sometimes had the wrong sign.", "Doping only moves the Fermi level in the static crystal's bands, which is crude at 10²¹ per cm³. Phonon drag and polarons are left out, and whether the crystal can be so doped or so heated isn't calculated.", "The remaining notes are on the crystal's structure and ground state.", "The gap in r²SCAN is typically 20 to 30% too narrow, by our tests."], "values": {"net_doping_per_cm3": [1e+18, 1e+19, 1e+20, 1e+21], "seebeck_coefficient_microvolt_per_K": {"300 K": [464, 274, 128, 48], "600 K": [600, 404, 225, 90], "900 K": [674, 477, 286, 123]}, "seebeck_coefficient_with_scattering_by_density_of_states_microvolt_per_K": {"300 K": [372, 184, 50, 15], "600 K": [494, 298, 125, 32], "900 K": [570, 373, 187, 56]}, "seebeck_coefficient_by_axis_microvolt_per_K": {"best conducting": {"300 K": [461, 271, 122, 43], "600 K": [590, 394, 214, 83], "900 K": [662, 465, 274, 114]}, "second": {"300 K": [473, 285, 148, 56], "600 K": [628, 432, 252, 99], "900 K": [699, 501, 308, 132]}, "third": {"300 K": [471, 281, 133, 57], "600 K": [612, 416, 236, 103], "900 K": [693, 495, 304, 144]}}, "conductivity_over_relaxation_time_1e18_per_ohm_m_s": {"300 K": [0.044, 0.42, 3.4, 24], "600 K": [0.032, 0.32, 3.0, 22], "900 K": [0.026, 0.26, 2.5, 20]}, "conductivity_over_relaxation_time_by_axis_1e18_per_ohm_m_s": {"best conducting": {"300 K": [0.094, 0.91, 7.2, 43], "600 K": [0.066, 0.65, 5.9, 39], "900 K": [0.051, 0.5, 4.8, 35]}, "second": {"300 K": [0.022, 0.21, 1.8, 19], "600 K": [0.019, 0.19, 1.8, 17], "900 K": [0.017, 0.17, 1.7, 15]}, "third": {"300 K": [0.016, 0.15, 1.3, 10], "600 K": [0.012, 0.12, 1.2, 9.7], "900 K": [0.011, 0.11, 1.0, 9.1]}}, "fermi_level_below_the_valence_band_top_eV": {"300 K": [-0.07, -0.01, 0.08, 0.25], "600 K": [-0.22, -0.1, 0.03, 0.24], "900 K": [-0.4, -0.22, -0.03, 0.21]}, "conductivity_mass_in_electron_masses": {"300 K": [0.64, 0.67, 0.82, 1.2], "600 K": [0.87, 0.88, 0.95, 1.3], "900 K": [1.1, 1.1, 1.1, 1.4]}, "seebeck_mass_in_electron_masses": {"300 K": [0.8, 0.83, 1.1, 1.6], "600 K": [1.1, 1.2, 1.3, 1.6], "900 K": [1.4, 1.4, 1.4, 1.6]}, "highest_power_factor_over_relaxation_time_1e10_W_per_m_K2_s": {"300 K": 7.1, "600 K": 20, "900 K": 32}, "doping_at_that_power_factor_per_cm3": {"300 K": 4e+20, "600 K": 5e+20, "900 K": 6e+20}, "seebeck_coefficient_at_that_power_factor_microvolt_per_K": {"300 K": 76, "600 K": 129, "900 K": 153}, "with_a_coefficient_of_at_least_100_microvolt_per_K": {"highest_power_factor_over_relaxation_time_1e10_W_per_m_K2_s": {"300 K": 6.3}, "doping_at_that_power_factor_per_cm3": {"300 K": 2e+20}, "seebeck_coefficient_at_that_power_factor_microvolt_per_K": {"300 K": 101}}, "gap_of_these_bands_eV": 1.95}, "structure": {"cell": {"a": 6.892, "b": 11.947, "c": 6.883, "beta": 109.35}, "sites": [["Zn", "4a", 0, 0.0813, 0], ["Zn", "4a", 0.0364, 0.2355, 0.5024], ["Zn", "4a", 0.0448, 0.3992, 0.0326], ["Te", "4a", 0.4021, 0.0859, 0.1348], ["S", "4a", 0.4005, 0.2568, 0.6369], ["S", "4a", 0.4021, 0.4171, 0.1359]], "relaxed_in": "r²SCAN", "starting_structure": "a calculated one from the Alexandria database"}, "ground_state": {"method": "r²SCAN", "program": "dft", "energy_above_hull_meV_per_atom": 42, "magnetic_order": "none"}, "notes_on_the_results": {"notes": ["The bands have a gap of 1.95 eV, against a gap of 2.05 eV without spin–orbit coupling.", "Within 0.3 eV of their top, the valence bands have maxima at Γ (one valley) and at Γ (one valley, 0.17 eV lower).", "The highest power factor is sought among the dopings of 10¹⁷ to 10²¹ per cm³ that give the coefficient the carriers' own sign, and leave the Fermi level within 0.5 eV of the gap. At 300 K its coefficient is under 100 μV/K in size, so the carriers' own conduction of heat would leave a poor thermoelectric."]}, "run_times": {"this_property": ["r²SCAN+SOC single point with band energies, 3 runs (12 atoms, 36 k-points): from 25 s (bands at 52 k-points) to 80 s (bands at 108 k-points) on 16 vCPUs (AMD EPYC), summing to 2.5 min.", "BoltzTraP2, band interpolation and Boltzmann transport (12 atoms, 14 bands, 226 irreducible k-points): 4 s on 4 vCPUs (Intel Xeon).", "BoltzTraP2, band interpolation and search for valleys (12 atoms, 14 bands, 226 irreducible k-points): 2 s on 4 vCPUs (Intel Xeon).", "Together these used 40 vCPU-minutes."]}}